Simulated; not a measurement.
{"material": "Ag(111) on Ta-ended Ta₂AlC(0001) (211 MAX structure)", "family": "metal films on conducting carbides and nitrides", "design": {"metal": "Ag(111)", "substrate": "Ta2AlC(0001):Ta"}, "interface": "Ag(111) on Ta-ended Ta₂AlC(0001) (211 MAX structure)", "metal_structure": "fcc", "model": "A clean film on a clean face, at 0 K. It is strained to a common cell with at least six of its atoms to a layer, and never to a smaller one or a multiple of that, even where the two lattices match, so it usually meets the face at many different sites. The work of adhesion is the work to part them, or twice the metal's surface energy if that is less. The contact angle follows from it by the Young–Dupré equation.", "method": "r²SCAN+rVV10 with PAW at 450 eV, in the DFT code. The learned potential PET-MAD searched for the face's reconstruction and the film's placing, and DFT relaxed the lowest that it found, with the ceramic's lower half held and the film's outer layers rigid. There is no dipole correction. Each material's crystal and surface energy, and an insulator's band edges, were calculated once beforehand, and aren't among this design's timed runs.", "check_against_measurements": {"summary": "The work of adhesion was compared with published wetting, mostly read at second hand (Samsonov 1980, Xiao 1996, Nicholas 1998, Frage 2002, and others). Nearly all is of liquid drops, whose works were divided by 0.78, the median ratio of the liquids' measured tensions to the calculated surface energies. Only six pairs on these crystals were scored, too few for a verdict. Changes between Ag, Cu, Co and Ni on TiN were 0.89 J/m² off, against 1.68 for predicting none. The one change of substrate was 2.7 J/m² off, against a single doubtful angle for Co on ZrN, so the least change is supported only for a change of metal. On TiN and TiC, Ag, Cu, Co and Sn came out 0.5 to 1.2 J/m² too high. Pairs that reacted in the laboratory or were disputed were left out, though some are allowed here, such as Co on TiC. The angle was not scored, and the height is unchecked. Those six are all on the rock salt structure. Two that were found later, Cu on Mo₂C and Ag on Ti₂SnC, were missed by 0.1 and 0.2 J/m². The second was calculated to wet fully, so its value is just twice silver's surface energy. The other structures are unchecked, as are films of Sb, Bi and compounds.", "properties": {"work of adhesion": {"bar": "missed, with an error in a change of 1.30 J/m² where at most 0.45 was allowed, on 4 independent changes where 8 were needed", "least_change_taken_as_resolved": "1.5 J/m²"}}}, "warnings": ["This face's ending names its highest atoms, or an ionic crystal's highest cation, which needn't make up its whole outer plane."], "work_of_adhesion_J_per_m2": 2.48, "work_to_part_J_per_m2": 3.3, "work_to_part_before_sides_relax_J_per_m2": 3.44, "work_to_part_by_PET_MAD_J_per_m2": 2.83, "given_back_as_sides_relax_J_per_m2": {"film": 0.11, "ceramic": 0.03}, "contact_angle_degrees": 0, "metal_surface_energy_J_per_m2": 1.24, "ceramic_surface_energy_mean_of_both_faces_J_per_m2": 2.78, "first_layer_above_highest_ceramic_atom_angstrom": 2.44, "first_layer_to_nearest_ceramic_atom": {"Ag–Al": {"least_angstrom": 7.28, "mean_angstrom": 7.3, "film_atoms": 13, "film_atoms_near_the_least": 13, "near_means_within_angstrom": 0.35}, "Ag–Ta": {"least_angstrom": 2.68, "mean_angstrom": 2.8, "film_atoms": 13, "film_atoms_near_the_least": 13, "near_means_within_angstrom": 0.35}, "Ag–C": {"least_angstrom": 3.72, "mean_angstrom": 3.83, "film_atoms": 13, "film_atoms_near_the_least": 12, "near_means_within_angstrom": 0.35}}, "in_the_top_angstrom_of_a_cell_of_the_bare_face": "1 Ta", "area_angstrom2": 97.9, "film_principal_strains": [0.0231, 0.0231], "angle_as_laid_between_film_shortest_in_plane_bond_and_face_shortest_repeat_degrees": 16.1, "k_mesh": [3, 3, 1], "crystals": ["Ta₂AlC is indexed in P63/mmc, with a = 3.069 Å, c = 13.909 Å, as DFT relaxed it. It started from the Materials Project's entry mp-1025441, which PET-MAD relaxed first."], "structure_relaxed_by_PET_MAD": {"cell_angstrom": [[-9.206, -5.315, 0.0], [0.0, -10.63, 0.0], [0.0, 0.0, 32.298]], "elements": ["Al", "Al", "Al", "Al", "Al", "Al", "Al", "Al", "Al", "Al", "Al", "Al", "Ta", "Ta", "Ta", "Ta", "Ta", "Ta", "Ta", "Ta", "Ta", "Ta", "Ta", "Ta", "C", "C", "C", "C", "C", "C", "C", "C", "C", "C", "C", "C", "Ta", "Ta", "Ta", "Ta", "Ta", "Ta", "Ta", "Ta", "Ta", "Ta", "Ta", "Ta", "Al", "Al", "Al", "Al", "Al", "Al", "Al", "Al", "Al", "Al", "Al", "Al", "Ta", "Ta", "Ta", "Ta", "Ta", "Ta", "Ta", "Ta", "Ta", "Ta", "Ta", "Ta", "C", "C", "C", "C", "C", "C", "C", "C", "C", "C", "C", "C", "Ta", "Ta", "Ta", "Ta", "Ta", "Ta", "Ta", "Ta", "Ta", "Ta", "Ta", "Ta", "Ag", "Ag", "Ag", "Ag", "Ag", "Ag", "Ag", "Ag", "Ag", "Ag", "Ag", "Ag", "Ag", "Ag", "Ag", "Ag", "Ag", "Ag", "Ag", "Ag", "Ag", "Ag", "Ag", "Ag", "Ag", "Ag", "Ag", "Ag", "Ag", "Ag", "Ag", "Ag", "Ag", "Ag", "Ag", "Ag", "Ag", "Ag", "Ag", "Ag", "Ag", "Ag", "Ag", "Ag", "Ag", "Ag", "Ag", "Ag", "Ag", "Ag", "Ag", "Ag"], "positions_angstrom": [[-7.674, -11.515, 5.5], [-6.14, -8.857, 5.5], [-7.674, -6.2, 5.5], [-3.071, -8.857, 5.5], [-4.606, -6.2, 5.5], [-6.14, -14.172, 5.5], [-1.537, -6.2, 5.5], [-3.071, -3.542, 5.5], [-4.606, -11.515, 5.5], [-0.003, -3.542, 5.5], [-1.537, -11.515, 5.5], [-0.003, -8.857, 5.5], [-6.143, -12.399, 7.719], [-4.609, -9.741, 7.719], [-6.143, -7.084, 7.719], [-1.54, -9.741, 7.719], [-3.074, -7.084, 7.719], [-4.609, -4.426, 7.719], [-0.006, -7.084, 7.719], [-1.54, -4.426, 7.719], [-3.074, -12.399, 7.719], [-7.677, -9.741, 7.719], [-0.006, -1.768, 7.719], [-7.677, -15.056, 7.719], [-7.675, -13.286, 8.976], [-6.14, -10.629, 8.976], [-7.675, -7.971, 8.976], [-3.072, -10.629, 8.976], [-4.606, -7.971, 8.976], [-6.14, -5.314, 8.976], [-1.537, -7.971, 8.976], [-3.072, -5.314, 8.976], [-4.606, -13.286, 8.976], [-0.003, -5.314, 8.976], [-1.537, -2.656, 8.976], [-0.003, -10.629, 8.976], [-7.672, -11.516, 10.237], [-6.137, -8.858, 10.237], [-7.672, -6.201, 10.237], [-3.069, -8.858, 10.237], [-4.603, -6.201, 10.237], [-6.137, -3.543, 10.237], [-1.534, -6.201, 10.237], [-3.069, -3.543, 10.237], [-4.603, -11.516, 10.237], [0.0, -3.543, 10.237], [-1.534, -0.886, 10.237], [0.0, -8.858, 10.237], [-6.145, -12.394, 12.49], [-4.615, -9.739, 12.493], [-6.152, -7.1, 12.491], [-1.54, -9.749, 12.493], [-3.066, -7.094, 12.491], [-4.609, -4.435, 12.486], [0.007, -7.091, 12.492], [-1.527, -4.439, 12.49], [-3.078, -1.77, 12.491], [-7.676, -9.748, 12.493], [-0.011, -1.787, 12.493], [-7.682, -4.441, 12.491], [-7.666, -11.515, 14.749], [-6.148, -8.86, 14.75], [-7.691, -6.222, 14.74], [-3.07, -8.858, 14.739], [-4.609, -6.213, 14.723], [-6.144, -3.543, 14.722], [-1.515, -6.213, 14.74], [-3.065, -3.55, 14.722], [-4.611, -11.499, 14.74], [-9.207, -8.874, 14.748], [-1.544, -0.894, 14.738], [-9.204, -14.183, 14.738], [-7.647, -13.293, 16.0], [-6.128, -10.625, 16.041], [-7.688, -7.976, 16.039], [-3.073, -10.636, 16.015], [-4.619, -7.96, 16.005], [-6.146, -5.308, 15.971], [-1.529, -7.98, 16.015], [-3.079, -5.336, 15.972], [-4.59, -2.667, 15.971], [-9.199, -10.652, 16.04], [-1.547, -2.69, 16.001], [-9.209, -5.327, 16.012], [-6.08, -12.416, 17.259], [-4.577, -9.706, 17.273], [-6.165, -7.039, 17.262], [-1.536, -9.755, 17.256], [-3.074, -7.099, 17.26], [-4.606, -4.44, 17.231], [-9.174, -12.456, 17.27], [-1.57, -4.49, 17.256], [-3.068, -1.79, 17.262], [-7.672, -9.748, 17.268], [-9.266, -7.098, 17.27], [-7.673, -4.432, 17.26], [-5.408, -8.1, 19.712], [-3.595, -5.728, 19.696], [-1.08, -3.314, 19.712], [-7.988, -6.864, 19.726], [-6.224, -4.718, 19.696], [-5.004, -10.964, 19.723], [-2.659, -8.558, 19.708], [-0.856, -6.182, 19.723], [-7.698, -9.799, 19.961], [-4.024, -2.931, 19.696], [-2.038, -11.331, 19.71], [-9.147, -14.739, 19.712], [-7.36, -12.61, 19.713], [-7.174, -8.126, 22.149], [-5.124, -6.118, 22.051], [-2.948, -4.077, 22.05], [-0.793, -1.949, 22.104], [-7.908, -5.234, 22.088], [-6.507, -11.068, 22.152], [-4.357, -9.043, 22.101], [-2.317, -6.931, 22.087], [-9.395, -10.165, 22.154], [-5.796, -13.844, 22.052], [-3.639, -11.868, 22.086], [-1.553, -9.781, 22.101], [-8.716, -13.04, 22.1], [-8.874, -8.564, 24.445], [-6.75, -6.52, 24.445], [-4.625, -4.475, 24.445], [-2.501, -2.431, 24.445], [-0.376, -0.387, 24.445], [-8.166, -11.426, 24.445], [-6.041, -9.382, 24.445], [-3.917, -7.337, 24.445], [-1.792, -5.293, 24.445], [-7.458, -14.288, 24.445], [-5.333, -12.244, 24.445], [-3.209, -10.199, 24.445], [-1.084, -8.155, 24.445], [-5.569, -7.746, 26.798], [-3.445, -5.702, 26.798], [-1.32, -3.658, 26.798], [-8.402, -6.928, 26.798], [-6.277, -4.884, 26.798], [-4.861, -10.608, 26.798], [-2.737, -8.564, 26.798], [-0.612, -6.52, 26.798], [-7.694, -9.79, 26.798], [-4.153, -2.84, 26.798], [-2.029, -11.426, 26.798], [-9.11, -14.697, 26.798], [-6.986, -12.652, 26.798]]}, "structure_relaxed_by_DFT": {"cell_angstrom": [[-9.206, -5.315, 0.0], [0.0, -10.63, 0.0], [0.0, 0.0, 32.298]], "elements": ["Al", "Al", "Al", "Al", "Al", "Al", "Al", "Al", "Al", "Al", "Al", "Al", "Ta", "Ta", "Ta", "Ta", "Ta", "Ta", "Ta", "Ta", "Ta", "Ta", "Ta", "Ta", "C", "C", "C", "C", "C", "C", "C", "C", "C", "C", "C", "C", "Ta", "Ta", "Ta", "Ta", "Ta", "Ta", "Ta", "Ta", "Ta", "Ta", "Ta", "Ta", "Al", "Al", "Al", "Al", "Al", "Al", "Al", "Al", "Al", "Al", "Al", "Al", "Ta", "Ta", "Ta", "Ta", "Ta", "Ta", "Ta", "Ta", "Ta", "Ta", "Ta", "Ta", "C", "C", "C", "C", "C", "C", "C", "C", "C", "C", "C", "C", "Ta", "Ta", "Ta", "Ta", "Ta", "Ta", "Ta", "Ta", "Ta", "Ta", "Ta", "Ta", "Ag", "Ag", "Ag", "Ag", "Ag", "Ag", "Ag", "Ag", "Ag", "Ag", "Ag", "Ag", "Ag", "Ag", "Ag", "Ag", "Ag", "Ag", "Ag", "Ag", "Ag", "Ag", "Ag", "Ag", "Ag", "Ag", "Ag", "Ag", "Ag", "Ag", "Ag", "Ag", "Ag", "Ag", "Ag", "Ag", "Ag", "Ag", "Ag", "Ag", "Ag", "Ag", "Ag", "Ag", "Ag", "Ag", "Ag", "Ag", "Ag", "Ag", "Ag", "Ag"], "positions_angstrom": [[-7.674, -11.515, 5.5], [-6.14, -8.857, 5.5], [-7.674, -6.2, 5.5], [-3.071, -8.857, 5.5], [-4.606, -6.2, 5.5], [-6.14, -14.172, 5.5], [-1.537, -6.2, 5.5], [-3.071, -3.542, 5.5], [-4.606, -11.515, 5.5], [-0.003, -3.542, 5.5], [-1.537, -11.515, 5.5], [-0.003, -8.857, 5.5], [-6.143, -12.399, 7.719], [-4.609, -9.741, 7.719], [-6.143, -7.084, 7.719], [-1.54, -9.741, 7.719], [-3.074, -7.084, 7.719], [-4.609, -4.426, 7.719], [-0.006, -7.084, 7.719], [-1.54, -4.426, 7.719], [-3.074, -12.399, 7.719], [-7.677, -9.741, 7.719], [-0.006, -1.768, 7.719], [-7.677, -15.056, 7.719], [-7.675, -13.286, 8.976], [-6.14, -10.629, 8.976], [-7.675, -7.971, 8.976], [-3.072, -10.629, 8.976], [-4.606, -7.971, 8.976], [-6.14, -5.314, 8.976], [-1.537, -7.971, 8.976], [-3.072, -5.314, 8.976], [-4.606, -13.286, 8.976], [-0.003, -5.314, 8.976], [-1.537, -2.656, 8.976], [-0.003, -10.629, 8.976], [-7.672, -11.516, 10.237], [-6.137, -8.858, 10.237], [-7.672, -6.201, 10.237], [-3.069, -8.858, 10.237], [-4.603, -6.201, 10.237], [-6.137, -3.543, 10.237], [-1.534, -6.201, 10.237], [-3.069, -3.543, 10.237], [-4.603, -11.516, 10.237], [0.0, -3.543, 10.237], [-1.534, -0.886, 10.237], [0.0, -8.858, 10.237], [-6.139, -12.388, 12.458], [-4.61, -9.734, 12.462], [-6.146, -7.094, 12.458], [-1.534, -9.744, 12.461], [-3.059, -7.085, 12.457], [-4.602, -4.429, 12.452], [0.013, -7.083, 12.461], [-1.521, -4.432, 12.458], [-3.073, -1.764, 12.456], [-7.67, -9.742, 12.464], [-0.003, -1.782, 12.461], [-7.674, -4.436, 12.456], [-7.664, -11.509, 14.709], [-6.145, -8.853, 14.71], [-7.684, -6.212, 14.695], [-3.066, -8.852, 14.692], [-4.604, -6.204, 14.676], [-6.138, -3.54, 14.675], [-1.517, -6.207, 14.696], [-3.064, -3.545, 14.676], [-4.606, -11.499, 14.695], [-9.205, -8.868, 14.71], [-1.54, -0.889, 14.692], [-9.201, -14.178, 14.691], [-7.644, -13.289, 15.951], [-6.131, -10.619, 15.992], [-7.683, -7.968, 15.992], [-3.078, -10.626, 15.967], [-4.615, -7.948, 15.956], [-6.14, -5.306, 15.922], [-1.522, -7.967, 15.968], [-3.075, -5.322, 15.924], [-4.596, -2.66, 15.922], [-9.199, -10.639, 15.994], [-1.55, -2.681, 15.955], [-9.206, -5.326, 15.966], [-6.078, -12.409, 17.186], [-4.585, -9.698, 17.192], [-6.16, -7.028, 17.19], [-1.535, -9.746, 17.166], [-3.077, -7.088, 17.178], [-4.605, -4.431, 17.155], [-9.17, -12.441, 17.191], [-1.572, -4.48, 17.187], [-3.067, -1.785, 17.179], [-7.669, -9.738, 17.196], [-9.259, -7.094, 17.192], [-7.666, -4.418, 17.178], [-5.424, -8.064, 19.639], [-3.572, -5.707, 19.598], [-1.1, -3.342, 19.644], [-8.021, -6.858, 19.647], [-6.224, -4.753, 19.596], [-4.977, -10.936, 19.639], [-2.702, -8.587, 19.6], [-0.854, -6.222, 19.642], [-7.697, -9.806, 19.878], [-4.052, -2.915, 19.596], [-1.994, -11.35, 19.602], [-9.156, -14.696, 19.604], [-7.323, -12.624, 19.638], [-7.172, -8.123, 22.041], [-5.116, -6.113, 21.934], [-2.956, -4.072, 21.934], [-0.792, -1.947, 22.0], [-7.907, -5.226, 21.967], [-6.502, -11.073, 22.043], [-4.357, -9.043, 21.995], [-2.325, -6.934, 21.967], [-9.399, -10.167, 22.045], [-5.794, -13.854, 21.934], [-3.633, -11.871, 21.966], [-1.553, -9.778, 21.98], [-8.716, -13.039, 21.993], [-8.872, -8.559, 24.295], [-6.747, -6.515, 24.295], [-4.623, -4.471, 24.295], [-2.498, -2.426, 24.295], [-0.374, -0.382, 24.295], [-8.164, -11.421, 24.295], [-6.039, -9.377, 24.295], [-3.915, -7.332, 24.295], [-1.79, -5.288, 24.295], [-7.456, -14.283, 24.295], [-5.331, -12.239, 24.295], [-3.207, -10.194, 24.295], [-1.082, -8.15, 24.295], [-5.567, -7.741, 26.648], [-3.443, -5.697, 26.648], [-1.318, -3.653, 26.648], [-8.4, -6.924, 26.648], [-6.275, -4.879, 26.648], [-4.859, -10.603, 26.648], [-2.734, -8.559, 26.648], [-0.61, -6.515, 26.648], [-7.692, -9.786, 26.648], [-4.151, -2.835, 26.648], [-2.026, -11.421, 26.648], [-9.108, -14.692, 26.648], [-6.984, -12.648, 26.648]]}, "work_of_adhesion_is_capped": "The calculated work to part is larger than the metal's own work of cohesion, so the work of adhesion is the latter. The work to part is the interface's, and a margin of under about 0.1 J/m² doesn't settle which would break first.", "run_times": ["search of a film's placings with PET-MAD (148 atoms): 62 s on 16 vCPUs (AMD EPYC).", "r²SCAN+rVV10 relaxation of a slab, 5 runs (52 to 148 atoms): 48 to 433 s each on 16 vCPUs (AMD EPYC, Intel Xeon)."]}